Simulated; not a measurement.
{"formula": "SrMg2MoN4", "space_group": "Pmn2_1", "property": "relaxed structure and formation energy", "method": {"name": "r²SCAN", "program": "dft", "known_error": "On compounds other than oxides and halides in our tests, it missed measured formation enthalpies by 0.06 eV per atom and volumes by 1.6% on average. Its competing phases and elements may have used any of our builds. Put on one zero, their energies agreed within 0.13 meV per atom in nine of ten, but about one magnetic run in fifty ended in another state."}, "notes": ["A learned potential took the relaxation's first steps, and DFT finished it. No distortion of lower symmetry was looked for, except any that an order of spins or orbitals brings, so the crystal may be unstable against one.", "The hull is built from a list of measured and predicted phases of these elements, in the same method. Most of those were relaxed by a learned potential and then loosely by DFT, which in a few left the potential's cell as it was.", "In our tests the cohesive energies of 22 transition metals missed by 0.4 eV per atom on average, and a compound carries its elements' errors in proportion.", "A label such as N1 counts that element's sites, in the structure's order.", "The formation energy is relative to fcc Sr (ferromagnetic in r²SCAN, unlike the real metal; the moments lower that metal by about 8 meV per Sr atom), hcp Mg, bcc Mo and N₂ molecules.", "Our list of phases has no other structure of this formula, so none was compared.", "The gap in r²SCAN is typically 20 to 30% too narrow, by our tests."], "structure": {"cell": {"a": 7.458, "b": 5.736, "c": 5.467}, "sites": [["Sr", "2a", 0, 0.1821, 0], ["Mg", "4b", 0.2467, 0.3286, 0.4843], ["Mo", "2a", 0, 0.8035, 0.4766], ["N", "2a", 0, 0.1313, 0.5218], ["N", "2a", 0, 0.7565, 0.1394], ["N", "4b", 0.2009, 0.6647, 0.6103]], "relaxed_in": "r²SCAN", "before_relaxation": {"source": "a calculated one from the Alexandria database", "space_group": "Pmn2_1", "cell": {"a": 7.464, "b": 5.827, "c": 5.522}, "sites": [["Sr", "2a", 0, 0.1753, 0], ["Mg", "4b", 0.2465, 0.3303, 0.4839], ["Mo", "2a", 0, 0.8043, 0.4763], ["N", "2a", 0, 0.1304, 0.5234], ["N", "2a", 0, 0.758, 0.1391], ["N", "4b", 0.2026, 0.6647, 0.6096]]}}, "values": {"formation_energy_eV_per_atom": -1.016, "energy_above_hull_meV_per_atom": 25, "cohesive_energy_eV_per_atom": 4.77, "band_gap_eV": 3.19, "gap_is_direct": false, "least_direct_gap_eV": 3.38, "density_g_per_cm3": 4.09, "volume_Å3_per_atom": 14.62, "magnetic_order": "none", "dimensions_of_bonding": 3, "is_polar": true, "nearest_neighbours_Å": {"Mo–N": 1.85, "Mg–N": 2.08, "Sr–N": 2.47}, "neighbours": {"Sr": "5 N at 2.47 to 2.87 Å [distorted SrN₅ trigonal bipyramid; 1 more N at 3.38 Å]", "Mg": "4 N (2 at 2.08, 1 at 2.13 and 1 at 2.17 Å) [MgN₄ tetrahedron, angles 103 to 127°]", "Mo": "4 N (2 at 1.85, 1 at 1.86 and 1 at 1.90 Å) [MoN₄ tetrahedron, angles 106 to 112°]", "N1": "1 Mo at 1.90 Å, 2 Mg at 2.17 Å and 2 Sr at 2.63 and 2.87 Å", "N2": "1 Mo at 1.86 Å, 2 Mg at 2.13 Å and 1 Sr at 2.56 Å", "N3": "1 Mo at 1.85 Å, 2 Mg at 2.08 Å and 1 Sr at 2.47 Å"}, "shortest_distances_of_other_pairs_Å": {"Mg–Mo": 3.29, "Sr–Mg": 3.33, "Mg–Mg": 3.37, "Sr–Mo": 3.39}, "lowest_mixture_of_other_formulas": [{"formula": "Mg3MoN4", "space_group": "Pmn2_1", "share_of_atoms": 0.667, "formation_energy_eV_per_atom": -1.0, "structure_is_from": "the Materials Project"}, {"formula": "Sr3MoN4", "space_group": "C2/c", "share_of_atoms": 0.333, "formation_energy_eV_per_atom": -1.124, "structure_is_from": "the Materials Project"}], "energy_above_that_mixture_meV_per_atom": 25}, "notes_on_the_results": {"notes": ["Through its 5 N, Sr shares edges with 2 Mg and 1 Mo, and corners with 2 Sr (Sr–N–Sr 168°), 6 Mg and 3 Mo. Through its 4 N, Mg shares an edge with 1 Sr, and corners with 3 Sr, 4 Mg (Mg–N–Mg 108 to 125°) and 4 Mo. Through its 4 N, Mo shares an edge with 1 Sr, and corners with 3 Sr and 8 Mg.", "No moments survive from a start with parallel spins.", "The band gap is indirect, from a point near k = (0, 0.5, 0.31) to a point near k = (0.5, 0.23, 0.5). The least direct gap lies at a point near k = (0, 0.5, 0.36). Here k is in the reciprocal axes of the conventional cell."]}, "run_times": {"relaxation_and_ground_state": ["The learned potential PET-MAD, first guess at the structure, which DFT may not use (16 atoms): 14 s on 4 vCPUs (AMD EPYC).", "r²SCAN single point, 2 runs (16 atoms): 20 s (36 k-points, spin-polarised) and 21 s (160 k-points) on 4 vCPUs (AMD EPYC).", "r²SCAN relaxation (16 atoms, 36 k-points, 5 steps): 20 s on 4 vCPUs (AMD EPYC).", "r²SCAN single point with band energies (16 atoms, 36 k-points, bands at 73 k-points): 14 s on 16 vCPUs (AMD EPYC).", "r²SCAN single point with band energies, 2 runs (16 atoms, 36 k-points): 21 s (bands at 54 k-points) and 21 s (bands at 30 k-points) on 4 vCPUs (AMD EPYC).", "Together these used 12 vCPU-minutes."]}}